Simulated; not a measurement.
{"formula": "ScRu2In", "space_group": "Fm-3m", "property": "magnetic ground state among collinear orders", "method": {"name": "r²SCAN", "program": "dft", "known_error": "On metals with no moment on V to Ni or in an f shell in our tests, it told rightly whether a magnet has a net moment or is an antiferromagnet in 4 of 7, gave moments to 7 of 18 that have no magnetic order, and made weak magnets' moments several times too large. Its competing phases and elements may have used any of our builds. Put on one zero, their energies agreed within 0.13 meV per atom in nine of ten, but about one magnetic run in fifty ended in another state."}, "notes": ["The moments are spins alone, and a site's is that within a sphere whose radius is about 0.4 of its atom's shortest bond."], "caution": "Some of these results are doubtful; see the notes after them.", "values": {"magnetic_order": "ferromagnetic", "kind_of_order_is_decided_in_this_method": false, "net_moment_μB_per_formula_unit": 0.39, "magnetisation_T": 0.07, "site_moments_μB": {"Ru": 0.19}, "spin_polarisation_at_fermi_level_percent": -19, "list_of_orders": [{"order": "parallel spins", "energy_meV_per_magnetic_atom": 0}, {"order": "no moments", "energy_meV_per_magnetic_atom": 1.7}]}, "structure": {"cell": {"a": 6.403}, "sites": [["Sc", "4a", 0, 0, 0], ["Ru", "8c", 0.25, 0.25, 0.25], ["In", "4b", 0.5, 0.5, 0.5]], "relaxed_in": "r²SCAN", "starting_structure": "a calculated one from the Alexandria database"}, "ground_state": {"method": "r²SCAN", "program": "dft", "energy_above_hull_meV_per_atom": 78}, "notes_on_the_results": {"notes": ["By their coarse meshes of k-points, the list's energies can be several meV off.", "The polarisation is averaged over about 0.1 eV, and is negative since it favours the minority spin.", "The magnetic order is undecided, since the lowest states are too close to rank with confidence. One of them has no moments, and the values are for another. DFT often gives a metal weak moments that the real one lacks, so this one's may not be real.", "This is the lowest state found from seven collinear starts. The list's distances and energies, per Ru, are from rougher runs with fewer k-points, on the structure relaxed from parallel spins. With the two compared states relaxed and with the full k-points, the best other state lies 0.9 meV per Ru higher."]}}